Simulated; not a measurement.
{"material": "amorphous In₀.₈Si₀.₂O₁.₆ on Si", "family": "amorphous insulators on silicon, germanium and other cubic channels", "design": {"channel": "Si", "host": "In", "guest": "Si", "share": 0.2, "nitrogen": 0}, "what": "one cell of amorphous In₀.₈Si₀.₂O₁.₆", "formula": "In36O72Si9", "method": "Quenched from the melt with the learned potential PET-MAD, which also gave the vibrations, and relaxed with its cell in r²SCAN (our DFT code). The gap with vibrations is from one snapshot, so its difference from the gap at rest is noisy. A gap is at Γ. It passes over one filled level for every 20 anions, and up to as many empty ones that are spread over fewer than ten atoms. The optical permittivity is from r²SCAN in VASP.", "check_against_measurements": {"summary": "This method failed its check, against internal photoemission from one group on 12 channels and photoemission from seven groups on silicon. Between channels, a change in the insulator's conduction edge over the channel's valence edge was 0.68 eV off (root mean square), where 0.5 was allowed and predicting no change gives 0.70. A change of insulator was 0.69 eV off for electrons, against 0.64, and 0.87 for holes, against 0.92. Without silica, both were about twice as far off as predicting no change. Against internal photoemission, the conduction edges of insulators other than silica lay 0.5 eV too low on silicon, on average, and 0.5 eV too high on germanium. Barriers for holes were 0.7 eV too high on average, and Al₂O₃'s and HfO₂'s on silicon 0.9 to 2.3 eV too high. Nine of the alloy channels weren't compared, SiGe among them. The channel's gap, which the barrier for electrons subtracts, is unchecked, as are the density, the permittivity and the bonds.", "properties": {}}, "caveats": ["By our own rule, a cell is partly crystallised if its cations' strongest Bragg peak is over half a perfect crystal's. Glassy ones have 0.15 to 0.4 of it, and some lie between.", "The hybrid's gaps of these glasses can miss those of real films by about 2 eV either way. Silica's is 9.9 eV against a measured 8.9 (Afanas'ev and Stesmans, 2000)."], "quench_ps": 13.8, "partly_crystallised": false, "density_g_cm3": 5.872, "optical_permittivity_zz": 3.896, "gap_ev": {"r2scan": 1.739, "hse06": 2.732, "dielectric_dependent_pbe0": 3.522, "dielectric_dependent_pbe0_with_vibrations": 3.352}, "cations": {"In": {"anions_around": 5.417, "median_bond_angstrom": 2.165}, "Si": {"anions_around": 4.0, "median_bond_angstrom": 1.623}}, "largest_force_left_ev_angstrom": 0.057, "structure_from_learned_potential": {"lattice_angstrom": [[11.735, 0.0, 0.0], [0.0, 11.735, 0.0], [0.0, 0.0, 11.735]], "sites_fractional": [["O", 0.8893, 0.6196, 0.9304], ["In", 0.4314, 0.3018, 0.7882], ["O", 0.1039, 0.6038, 0.0249], ["O", 0.7195, 0.0683, 0.69], ["In", 0.3387, 0.5918, 0.7323], ["O", 0.8498, 0.6652, 0.5456], ["Si", 0.1336, 0.3956, 0.7401], ["Si", 0.0495, 0.1121, 0.1174], ["In", 0.459, 0.2911, 0.3117], ["O", 0.4584, 0.1954, 0.6537], ["O", 0.0428, 0.982, 0.3486], ["In", 0.7111, 0.5567, 0.1508], ["O", 0.6593, 0.6935, 0.0518], ["In", 0.6063, 0.2848, 0.012], ["O", 0.2536, 0.5098, 0.3731], ["O", 0.1527, 0.8374, 0.1706], ["In", 0.9413, 0.1351, 0.3774], ["In", 0.8831, 0.4647, 0.8483], ["O", 0.2832, 0.1313, 0.5244], ["Si", 0.251, 0.617, 0.4611], ["O", 0.9715, 0.4746, 0.4975], ["O", 0.0348, 0.4964, 0.7419], ["O", 0.7661, 0.0862, 0.4301], ["O", 0.7431, 0.1614, 0.9895], ["O", 0.5068, 0.231, 0.1459], ["In", 0.0802, 0.8682, 0.4872], ["O", 0.2243, 0.5788, 0.5907], ["O", 0.2527, 0.4381, 0.797], ["In", 0.8792, 0.3424, 0.1648], ["O", 0.6795, 0.0994, 0.2181], ["O", 0.3231, 0.6739, 0.1642], ["In", 0.6423, 0.804, 0.2347], ["O", 0.6121, 0.2976, 0.8332], ["O", 0.1793, 0.3419, 0.0357], ["O", 0.9646, 0.7777, 0.0518], ["O", 0.5119, 0.9833, 0.8794], ["O", 0.8002, 0.9072, 0.9421], ["In", 0.9753, 0.8573, 0.2134], ["In", 0.2202, 0.0679, 0.3482], ["O", 0.0531, 0.1662, 0.9907], ["O", 0.1422, 0.8628, 0.8926], ["Si", 0.3866, 0.0855, 0.602], ["In", 0.4536, 0.8548, 0.4742], ["In", 0.1976, 0.8804, 0.7251], ["O", 0.5799, 0.9301, 0.0899], ["In", 0.4045, 0.5388, 0.2367], ["In", 0.2171, 0.7485, 0.0206], ["Si", 0.9725, 0.6403, 0.0416], ["O", 0.0132, 0.4185, 0.2577], ["O", 0.5769, 0.7226, 0.8313], ["O", 0.7055, 0.757, 0.4074], ["O", 0.954, 0.3704, 0.9932], ["In", 0.7922, 0.1655, 0.8202], ["O", 0.1524, 0.3347, 0.6206], ["O", 0.6954, 0.32, 0.5733], ["In", 0.6376, 0.4311, 0.7012], ["In", 0.6282, 0.564, 0.4076], ["O", 0.462, 0.5034, 0.0634], ["O", 0.7286, 0.3964, 0.0831], ["O", 0.2695, 0.9082, 0.4168], ["O", 0.8509, 0.321, 0.7522], ["In", 0.2687, 0.7839, 0.288], ["In", 0.3022, 0.4583, 0.9806], ["O", 0.4884, 0.0288, 0.5256], ["In", 0.3223, 0.2061, 0.1], ["In", 0.4887, 0.6652, 0.9829], ["O", 0.7996, 0.7976, 0.7387], ["O", 0.7665, 0.5081, 0.3156], ["O", 0.3217, 0.6238, 0.9146], ["O", 0.3984, 0.8236, 0.9969], ["Si", 0.0701, 0.3001, 0.9633], ["O", 0.4976, 0.8858, 0.3051], ["Si", 0.4673, 0.9446, 0.0021], ["O", 0.8851, 0.8859, 0.5063], ["In", 0.9779, 0.9206, 0.9273], ["In", 0.935, 0.5551, 0.3353], ["O", 0.9792, 0.9963, 0.0931], ["O", 0.7471, 0.55, 0.7692], ["O", 0.8053, 0.2674, 0.3171], ["O", 0.7951, 0.888, 0.2078], ["O", 0.8999, 0.5846, 0.1481], ["In", 0.7539, 0.0057, 0.0785], ["O", 0.5896, 0.2036, 0.3915], ["In", 0.872, 0.3442, 0.5715], ["In", 0.1176, 0.1686, 0.5845], ["O", 0.1165, 0.2097, 0.3941], ["In", 0.022, 0.6114, 0.6045], ["O", 0.0866, 0.2988, 0.8273], ["In", 0.5056, 0.0457, 0.2205], ["O", 0.4973, 0.451, 0.3567], ["O", 0.9659, 0.1852, 0.1988], ["O", 0.1457, 0.7004, 0.4166], ["O", 0.0729, 0.7734, 0.6397], ["In", 0.4829, 0.8647, 0.7558], ["O", 0.3375, 0.7672, 0.7127], ["O", 0.3685, 0.6899, 0.4311], ["In", 0.854, 0.9512, 0.6694], ["O", 0.372, 0.1353, 0.2924], ["O", 0.39, 0.2936, 0.9548], ["O", 0.3913, 0.0378, 0.071], ["O", 0.312, 0.3534, 0.2198], ["Si", 0.7108, 0.168, 0.3332], ["O", 0.5735, 0.6376, 0.2512], ["O", 0.3454, 0.9939, 0.6975], ["In", 0.1644, 0.3646, 0.3204], ["O", 0.932, 0.0419, 0.7996], ["O", 0.9306, 0.7372, 0.3506], ["In", 0.632, 0.1484, 0.563], ["O", 0.6058, 0.5626, 0.5754], ["O", 0.1008, 0.9943, 0.6178], ["O", 0.9434, 0.1859, 0.5492], ["In", 0.687, 0.6925, 0.6564], ["O", 0.5631, 0.8182, 0.6057], ["Si", 0.8359, 0.767, 0.4517], ["In", 0.7494, 0.7428, 0.9028], ["O", 0.4675, 0.4692, 0.7446], ["O", 0.1777, 0.1108, 0.1679]]}, "structure_after_r2scan": {"lattice_angstrom": [[11.243, -0.231, 0.042], [-0.231, 11.777, 0.264], [0.042, 0.264, 11.838]], "sites_fractional": [["O", 0.8693, 0.6084, 0.9371], ["In", 0.4331, 0.2945, 0.7831], ["O", 0.0956, 0.6138, 0.0224], ["O", 0.7061, 0.0479, 0.7006], ["In", 0.4029, 0.6092, 0.7051], ["O", 0.8412, 0.6643, 0.5406], ["Si", 0.1403, 0.3879, 0.7319], ["Si", 0.0463, 0.1111, 0.1218], ["In", 0.4537, 0.2868, 0.3195], ["O", 0.4553, 0.2046, 0.6438], ["O", 0.0381, 0.9743, 0.3445], ["In", 0.6955, 0.5548, 0.1568], ["O", 0.6583, 0.7073, 0.0597], ["In", 0.6034, 0.2871, 0.0081], ["O", 0.2449, 0.5109, 0.3657], ["O", 0.1566, 0.826, 0.1763], ["In", 0.9309, 0.1153, 0.3844], ["In", 0.897, 0.4632, 0.8484], ["O", 0.2772, 0.1323, 0.5188], ["Si", 0.253, 0.6063, 0.4619], ["O", 0.9676, 0.4706, 0.4969], ["O", 0.056, 0.4987, 0.7407], ["O", 0.7497, 0.071, 0.4383], ["O", 0.7501, 0.1741, 0.0004], ["O", 0.5051, 0.2352, 0.1534], ["In", 0.0795, 0.8497, 0.4836], ["O", 0.2704, 0.5623, 0.5907], ["O", 0.2775, 0.4034, 0.7706], ["In", 0.8699, 0.3302, 0.1649], ["O", 0.6719, 0.0944, 0.2281], ["O", 0.3365, 0.6814, 0.1484], ["In", 0.6291, 0.802, 0.2285], ["O", 0.6209, 0.2771, 0.8267], ["O", 0.1979, 0.3533, 0.0221], ["O", 0.9443, 0.7819, 0.0353], ["O", 0.5133, 0.0022, 0.8684], ["O", 0.7954, 0.9421, 0.9373], ["In", 0.9743, 0.8495, 0.2068], ["In", 0.2102, 0.0643, 0.3571], ["O", 0.0586, 0.1733, 0.9984], ["O", 0.144, 0.8645, 0.8882], ["Si", 0.3692, 0.0927, 0.6154], ["In", 0.4454, 0.8456, 0.4977], ["In", 0.2075, 0.8729, 0.7229], ["O", 0.5719, 0.9382, 0.0838], ["In", 0.3916, 0.5303, 0.2282], ["In", 0.2136, 0.7544, 0.0198], ["Si", 0.9591, 0.6434, 0.0398], ["O", 0.0024, 0.4158, 0.2553], ["O", 0.5937, 0.7381, 0.8293], ["O", 0.6936, 0.7519, 0.3967], ["O", 0.9594, 0.3737, 0.9989], ["In", 0.7841, 0.1564, 0.8273], ["O", 0.1161, 0.3225, 0.617], ["O", 0.7021, 0.3174, 0.574], ["In", 0.6524, 0.4231, 0.7012], ["In", 0.609, 0.5694, 0.419], ["O", 0.4684, 0.5105, 0.0599], ["O", 0.7217, 0.4003, 0.0876], ["O", 0.2605, 0.8977, 0.4208], ["O", 0.8534, 0.3178, 0.7583], ["In", 0.3039, 0.7969, 0.2756], ["In", 0.3348, 0.4597, 0.9428], ["O", 0.474, 0.0107, 0.5734], ["In", 0.3195, 0.2189, 0.1001], ["In", 0.4872, 0.681, 0.9819], ["O", 0.8265, 0.8107, 0.749], ["O", 0.7481, 0.5097, 0.3258], ["O", 0.3375, 0.6277, 0.8802], ["O", 0.3905, 0.8352, 0.9806], ["Si", 0.0769, 0.3066, 0.9649], ["O", 0.4789, 0.8821, 0.3064], ["Si", 0.461, 0.958, 0.9898], ["O", 0.8802, 0.8817, 0.5], ["In", 0.9842, 0.9406, 0.916], ["In", 0.9275, 0.5502, 0.3362], ["O", 0.9908, 0.9899, 0.0877], ["O", 0.7808, 0.5427, 0.737], ["O", 0.8012, 0.2589, 0.3255], ["O", 0.792, 0.89, 0.2079], ["O", 0.8913, 0.5964, 0.1563], ["In", 0.7601, 0.0177, 0.0877], ["O", 0.5779, 0.1946, 0.405], ["In", 0.8911, 0.328, 0.5821], ["In", 0.1093, 0.1488, 0.6021], ["O", 0.1001, 0.2031, 0.4011], ["In", 0.0162, 0.6071, 0.5997], ["O", 0.0843, 0.3016, 0.8306], ["In", 0.4929, 0.0449, 0.2111], ["O", 0.4828, 0.4475, 0.364], ["O", 0.9444, 0.1658, 0.1965], ["O", 0.126, 0.6699, 0.4458], ["O", 0.0876, 0.76, 0.6447], ["In", 0.5479, 0.9001, 0.7385], ["O", 0.3741, 0.7972, 0.6744], ["O", 0.3665, 0.6922, 0.4193], ["In", 0.8751, 0.9664, 0.6568], ["O", 0.3703, 0.1259, 0.3004], ["O", 0.4115, 0.2918, 0.9541], ["O", 0.3828, 0.0474, 0.0576], ["O", 0.3037, 0.3501, 0.2269], ["Si", 0.6992, 0.1592, 0.3426], ["O", 0.558, 0.635, 0.2527], ["O", 0.2915, 0.041, 0.7215], ["In", 0.1518, 0.3607, 0.3299], ["O", 0.9454, 0.0648, 0.7903], ["O", 0.9287, 0.7362, 0.3487], ["In", 0.6317, 0.1481, 0.5736], ["O", 0.5771, 0.5756, 0.5923], ["O", 0.0772, 0.9753, 0.6133], ["O", 0.9258, 0.1563, 0.5611], ["In", 0.7068, 0.694, 0.6689], ["O", 0.6044, 0.8259, 0.594], ["Si", 0.8271, 0.7669, 0.4442], ["In", 0.7645, 0.7674, 0.9169], ["O", 0.4949, 0.4703, 0.784], ["O", 0.1755, 0.1204, 0.1778]]}, "run_times": ["r²SCAN and HSE06 on the channel's crystal in our DFT code (8 atoms): 26 s on 16 vCPUs (Intel Xeon).", "melt, quench and vibrations of the glass with PET-MAD, 6 runs (117 atoms): 1,659 to 2,165 s each on 4 vCPUs (AMD EPYC).", "r²SCAN relaxation of the glass in our DFT code, 6 runs (117 atoms): 215 to 881 s each on 16 vCPUs (AMD EPYC, Intel Xeon).", "levels of the glass in our DFT code, once with HSE06 and twice with dielectric-dependent PBE0, 6 runs (117 atoms): 331 to 595 s each on 16 vCPUs (AMD EPYC, Intel Xeon).", "melt and quench of the insulator on the channel with PET-MAD, 10 runs (234 atoms): 634 to 1,646 s each on 16 vCPUs (Intel Xeon).", "r²SCAN relaxation of the stack in our DFT code, 10 runs (234 atoms): 131 to 443 s each on 16 vCPUs (AMD EPYC, Intel Xeon)."]}